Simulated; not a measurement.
{"formula": "K3TlPa2Se6", "space_group": "C2/m", "property": "electric field gradients and quadrupole couplings", "method": {"name": "r²SCAN+rVV10", "program": "dft", "known_error": "In our tests on 74 crystals, none a known magnet or with a U, 83 quadrupole couplings lay typically 10% from the measured ones, but small ones can be far off, and in four salts with nearly degenerate d orbitals Fe's Mössbauer splittings were mostly 1.6 to 3 times too large."}, "notes": ["The gradients are for atoms at rest. Vzz is the tensor's principal value of largest size. A coupling is the size of eQVzz/h, for the isotope's tabulated quadrupole moment Q (Stone, IAEA, INDC(NDS)-0833, 2021). A site's number counts its element's sites in the structure's order.", "Spin–orbit coupling is left out, which can move the gradients at and beside Tl and Pa. In our tests it moved some heavy elements' by next to nothing, and Bi's in Bi₂Se₃ by over half.", "We haven't compared a gradient at Tl with measurement, so the known error doesn't cover it.", "The gradients are those of the magnetic state, whose order, uneven filling of the orbitals or slight distortion can give a site a gradient or an asymmetry that the structure's symmetry forbids. Where it makes a site's atoms differ, the largest is given. An NQR line leaves out the hyperfine field of that order, which would split it.", "The remaining notes are on the crystal's structure and ground state.", "Few compounds of Pa have been made, so a missing competing phase is likelier than usual.", "A partly filled 5f shell has several states in r²SCAN, and a calculation can end in one that is up to 0.1 eV per atom above the lowest, with another gap and another ranking of the magnetic orders.", "r²SCAN puts the filled 5f levels of protactinium too high and the empty ones too low, so the real gap may be much wider than r²SCAN's.", "With spin–orbit coupling a gap in r²SCAN+rVV10 is usually too narrow, so it needn't be nearer the real one than the gap without.", "r²SCAN+rVV10 can choose the wrong magnetic order, or give one to a crystal that really has none."], "caution": "Some of these results are doubtful; see the notes after them.", "structure": {"cell": {"a": 19.376, "b": 4.318, "c": 9.192, "beta": 103.36}, "sites": [["K", "2a", 0, 0, 0], ["K", "4i", 0.3481, 0, 0.6611], ["Tl", "2c", 0, 0, 0.5], ["Pa", "4i", 0.3332, 0, 0.1671], ["Se", "4i", 0.1755, 0, 0.6303], ["Se", "4i", 0.1763, 0, 0.0581], ["Se", "4i", 0.4767, 0, 0.2356]], "relaxed_in": "r²SCAN+rVV10", "starting_structure": "a calculated one from the Alexandria database"}, "values": {"sites": {"K1": {"Vzz_1e21_V_per_m2": 2.46, "asymmetry": 0.42, "Vzz_axis": "at 82° to its shortest bond (to Se)", "isotope": "39K", "quadrupole_coupling_size_MHz": 3.59, "highest_NQR_line_MHz": 1.85}, "K2": {"Vzz_1e21_V_per_m2": 1.36, "asymmetry": 0.98, "isotope": "39K", "quadrupole_coupling_size_MHz": 1.98, "highest_NQR_line_MHz": 1.14}, "Tl": {"Vzz_1e21_V_per_m2": 10.4, "asymmetry": 0.43}, "Pa": {"Vzz_1e21_V_per_m2": null}, "Se1": {"Vzz_1e21_V_per_m2": 2.03, "asymmetry": 0.67}, "Se2": {"Vzz_1e21_V_per_m2": -1.99, "asymmetry": 0.11}, "Se3": {"Vzz_1e21_V_per_m2": -5.35, "asymmetry": 0.75}}}, "ground_state": {"method": "r²SCAN+rVV10", "program": "dft", "energy_above_hull_meV_per_atom": 35, "magnetic_order": "antiferromagnetic"}, "notes_on_the_results": {"notes": ["In 10²¹ V/m², Vzz comes out as +13.4 (asymmetry 0.93) at Pa. That isn't given as a value, since the f shell may be partly filled, and this calculation can't be relied on for which of its orbitals are filled.", "Where the asymmetry is near 1, Vzz's sign and axis say little.", "The remaining notes are on the crystal's structure and ground state.", "The ground state's moments on protactinium are the spins alone, without the orbital moments that spin–orbit coupling brings. The real moments on protactinium, and their order, may be quite different, or they may vanish.", "The ground state's band edges weren't searched for again with spin–orbit coupling, so its gap with that may be too wide."]}, "run_times": {"this_property": ["r²SCAN+rVV10 single point with electric field gradients (24 atoms, 64 k-points, spin-polarised): 73 s on 16 vCPUs (AMD EPYC)."]}}